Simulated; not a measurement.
{"formula": "Li3Np2TiS6", "space_group": "C2/m", "property": "band gap", "method": {"name": "HSE06, without phonons or spin–orbit coupling", "program": "dft", "known_error": "We have no test on such magnets, and in our tests on four magnetic dioxides of actinides HSE06 missed the measured gap by 0.3 eV on average."}, "notes": ["Whether the gap is direct is judged in the zone of the magnetic cell, which is twice as large as the crystal's primitive cell and folds its bands.", "HSE06 can hold up moments and open a false gap in a compound that is really a metal, as many with one d electron or a mixed valence are.", "HSE06 with spin–orbit coupling isn't set up here for magnets.", "Spin–orbit coupling, which is left out, splits a partly filled f shell, and may change this gap markedly.", "The remaining notes are on the crystal's structure and ground state.", "A partly filled 5f shell has several states in r²SCAN, and a calculation can end in one that is up to 0.1 eV per atom above the lowest, with another gap and another ranking of the magnetic orders.", "The ground state's moments on neptunium are the spins alone, without the orbital moments that spin–orbit coupling brings. The real moments on neptunium, and their order, may be quite different, or they may vanish.", "r²SCAN puts the filled 5f levels of neptunium too high and the empty ones too low, so the real gap may be much wider than r²SCAN's.", "The ground state's two gaps alone don't show whether spin–orbit coupling has inverted the bands.", "r²SCAN can choose the wrong magnetic order, or give one to a crystal that really has none."], "caution": "The crystal's structure or ground state is in some doubt; see the notes after the results.", "values": {"band_gap_eV": 1.08, "gap_type": "indirect", "least_direct_gap_eV": 1.28, "band_gap_with_spin_orbit_eV": null}, "structure": {"cell": {"a": 6.738, "b": 11.557, "c": 6.52, "beta": 109.13}, "sites": [["Li", "2a", 0, 0, 0], ["Li", "4g", 0, 0.3482, 0], ["Np", "4h", 0, 0.1719, 0.5], ["Ti", "2d", 0, 0.5, 0.5], ["S", "4i", 0.2727, 0, 0.7384], ["S", "8j", 0.2399, 0.3462, 0.7517]], "relaxed_in": "r²SCAN", "starting_structure": "a calculated one from the Alexandria database"}, "ground_state": {"method": "r²SCAN", "program": "dft", "energy_above_hull_meV_per_atom": 51, "band_gap_eV": 0.24, "band_gap_with_spin_orbit_eV": 0.06, "magnetic_order": "antiferromagnetic", "kind_of_order_is_decided_in_this_method": false}, "notes_on_the_results": {"notes": ["The remaining notes are on the crystal's structure and ground state.", "The magnetic order is undecided, since the lowest states are too close to rank with confidence.", "The gap depends on the order: in r²SCAN and on the same k-points, another state, with a net moment of 9.0 μB per formula unit, has a gap that is 0.12 eV narrower."]}, "run_times": {"this_property": ["HSE06 single point with band energies, 2 runs (24 atoms, 18 k-points, bands at 7 k-points, spin-polarised): 16 to 20 min each on 16 vCPUs (Intel Xeon).", "PBEsol+U single point, 2 runs (24 atoms, 9 k-points, spin-polarised): 55 s to 1.9 min each on 4 vCPUs (Intel Xeon).", "PBEsol+U single point (24 atoms, 9 k-points, spin-polarised): 50 s on 16 vCPUs (Intel Xeon).", "PBEsol+U search for the lowest filling of the orbitals (24 atoms, 9 k-points, spin-polarised, light settings): 5.5 min on 4 vCPUs (Intel Xeon).", "Together these used 10 vCPU-hours."]}}